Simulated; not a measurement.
{"title": "the first reaction of H• near the Ge–Si back bond of (*Ge)(*Si)(*SiH)GeH, on Si₀.₅Ge₀.₅(100)-(2×1), with one H on each dimer atom, at site 5", "sort": "an etchant's first reaction at a bond", "process": "chemical etching, by neutral molecules or atoms in a vacuum, with no ions, light or solvent", "equation": "the surface + H(g) → H (on its neighbour Si43), with the surface's Si35–Si43 parted", "notation": "A star marks an atom that is bound to the rest of the solid, a dot a dangling bond, and (g) one molecule or atom in the gas.", "surface": "Si₀.₅Ge₀.₅(100)-(2×1), with one H on each dimer atom.", "molecules": ["H, hydrogen atom"], "method": {"slab": "The slab was cut from the bulk crystal, with 7 atomic layers and an H-capped back. The lowest 2 layers and their H are held. For this record DFT relaxed all but the 32 held atoms of the slab's 80 (Ge₂₈Si₂₈H₂₄), in a periodic cell of 11.07 by 11.07 Å at 90° (1.22 nm²) that is 25 Å high. The cell's sides and the held atoms' places were set beforehand, with our DFT code, another plane-wave PAW code.", "dft": "Plane-wave PAW DFT in VASP 6.6.1, with a cutoff of 500 eV, a 2×2 mesh of k-points shifted from Γ by 0.5 and 0.5 of a step, Gaussian smearing of 0.01 eV and a dipole correction. Each gas is one molecule in a box, at the same cutoff. The PAW datasets are VASP's Ge_GW, Ge_d, H_GW and Si, whose projectors are applied in real space on slabs. Of an element's two, the one with the d shell as valence is for its atoms in the bonds that the search named, those that leave, those bound to N, O or F before the step, and a gas's. Structures were converged on r²SCAN+rVV10's own forces, to 0.03 eV/Å unless a doubt says otherwise, by our optimiser, in which a learned potential only chooses the next point. Each energy is then a single point from a fresh start, with its total moment held at a whole number. Where a closed shell on a slab had orbitals that polarise easily, or a narrow gap, a start with opposed moments was tried too, and a triplet if that won, if the gap was narrow or, in r²SCAN+rVV10, if one atom had filled and empty levels close together. A molecule with a small gap was tried at other total moments. Other methods began from r²SCAN+rVV10's moments, and on a slab kept an open shell's total. The lowest state is given, and that search can miss a lower one. The values in HSE06-D3(BJ), rev-vdW-DF2 and RPBE are such single points on r²SCAN+rVV10's structures, and not those methods' own minima or saddles. RPBE has no dispersion term, so can put a state that dispersion binds, as it does a large adsorbed molecule, far too high. Short launches in RPBE start each run, seed its spins, and print the charges of r²SCAN+rVV10's orbitals, which they then hold still. Their energies and forces, of which VASP can warn, aren't used. HSE06's exact exchange is on VASP's coarser grid (PRECFOCK = Fast), which by an estimate puts about 1% of such cases off by 0.02 to 0.05 eV, or over 10% of a small value.", "search": "Paths were searched with the potential PET-MAD (PET-MAD-S 1.6, learned from r²SCAN without spin), with D3(BJ) added. From 2 choices of reacting atoms it relaxed 80 poses with the bonds half made, tried to climb from 6 of them to saddles, and drove the bonds from 10 other starts, and found 5 paths, repeats included. The choices were of these sorts: at the reacting atom; at its neighbour. One of the lowest paths was then tried in DFT. A lower path, or another reaction altogether, may exist. Any barrier between the gas and the path's start wasn't searched for in DFT. Beside those counts, a second search from 26 new starts, with another learned potential, offered DFT no further path. Paths that begin after some other reaction were refused.", "clusters": "A value “on a cluster” is the slab's in HSE06-D3(BJ), plus the named method's less HSE06-D3(BJ)'s on H19Ge3Si7, which is cut from each structure around the reacting atoms, with H on its 14 cut bonds. A gas is its own cluster. Those runs are PySCF's, all-electron and scalar-relativistic (X2C), with density fitting and no counterpoise correction. The functionals are in x2c-TZVPPall with added diffuse functions, and the VV10 and rVV10 terms are evaluated on densities that were converged without them. Whatever the cluster leaves out, such as most of a molecule's binding by dispersion, stays the hybrid's. As a test of the cut, the change from r²SCAN+rVV10 to HSE06-D3(BJ) in the reaction energy differs by 0.04 eV between cluster and slab, or 4% of that value. In six steps of deposition, ωB97M-V's values on a cluster lay a mean 0.07 eV (6%) from its values on the whole slab in our DFT code, mostly binding more, and 0.19 eV (25%) for one adsorption.", "zero_point_terms": "They are harmonic, from the vibrations of 8 atoms at and around the reacting bonds, with all the others held. DFT's are from central differences of 0.03 Å, which soften the turning of an X–H, so that a free H₂'s or HF's reads up to about 200i cm⁻¹. "}, "known_errors": ["For five abstractions of H from silanes and germane by H or Br atoms in the gas, whose measured activation energies are 0.03 to 0.22 eV, r²SCAN+rVV10 and HSE06-D3(BJ) gave no barrier, and CCSD(T) on r²SCAN+rVV10's paths was 67% too low, so all missed our mark. The highest step of one atom's removal didn't predict the measured activation energies of eight whole etches of Si and SiO₂, and missed our mark. Three of those, all by halogens or their atoms, had a stage for which no path to a stable product was found, and the other five were off by 0.8 eV on average (about 80%). These checks, and any counts of repeated searches, are from calculations in our DFT code, another code. The quickest 26 of 28 steps that were searched afresh in both codes had the same sort of outcome, though in one a search found only a part of the path. Their r²SCAN+rVV10 barriers and other energies differed by a mean 0.018 eV (under 2%), and by at most 0.05 eV but for two reaction energies (0.13 and 0.28 eV), whose searches probably found different products. The other 2 weren't compared.", "In a random 44 steps with a whole barrier, a harder search from another seed moved that by a mean 0.04 eV (3%), and lowered no highest saddle by over 0.05 eV, but in two it found only a barrier 0.3 or 0.5 eV (5 or 48%) higher. Of eight with a partial or stray path, it lowered one by 1.05 eV (75% of those barriers' mean). Of 11 with no barrier, it gave a saddle in one. ", "Energies are electronic ones, extrapolated to no smearing, with no zero-point, thermal or entropy terms and no spin–orbit coupling. They hold for this slab and coverage, and the slab's size wasn't varied for this case.", "Only this bond was searched, so the etchant may react more easily at another. "], "doubts": ["Semilocal DFT spreads an unpaired electron too widely, which usually lowers a radical's barriers, and can remove them.", "The alloy is one random arrangement, with each layer half Ge and every dimer Si–Ge, whereas Ge gathers at a real face.", "Some of these results are doubtful; see the notes after them."], "reacting_bonds": {"mechanism_searched": "A search for the cleavage of just this bond found no path from the whole etchant and surface. So this one asked only for the radical's binding to either of its atoms, and the equation tells what followed. A further try then did find a path for that cleavage, which has a record of its own.", "how_the_search_began": "at its neighbour", "bonds_to_form": ["Si43–H81"]}, "outcome": "No barrier was found along this path. DFT followed it downhill to the reacted state. It starts 0.09 eV below the reactants apart, with the gas's nearest atom 2.4 Å from one of the surface's.", "values": [{"quantity": "barrier from the path's start to its end", "definition": "No saddle was found, in r²SCAN+rVV10. The other methods didn't test that.", "eV": {"r²SCAN+rVV10": 0.0}}, {"quantity": "reaction energy", "definition": "The energy of the path's end less that of the reactants apart. It's negative where the step releases energy. The product is the minimum in which this path ends, and may not be the lowest.", "eV": {"r²SCAN+rVV10": -1.0, "HSE06-D3(BJ)": -0.95, "rev-vdW-DF2": -1.09, "RPBE": -0.86, "ωB97M-V on a cluster": -0.97}, "agreement": "The slab's 3 methods with dispersion agree on the sign, and span 0.14 eV, or 14% of r²SCAN+rVV10's value. RPBE, without dispersion, has the same sign as r²SCAN+rVV10.", "zero_point_term_to_add_eV": {"r²SCAN+rVV10": 0.19}}], "states": {"about": "All of these are r²SCAN+rVV10's, unless a key names another method. An atom's number is its place in the cell, and a bonded neighbour is any atom within about 1.3 times the sum of the covalent radii, which at a saddle can be a mere contact. Energies count from the surface before the step, with any arriving gas far away. Stiff vibrations are the harmonic ones above 1300 cm⁻¹, of the atoms around the reacting bonds alone. An atom's moment is that within its Voronoi cell. A slab's gap and edges are those of the whole thin slab at its k-points, surface states and underside included, so they aren't the material's own. Those points omit Γ, so they can overstate even the slab's gap, and serve only to compare states. The dipole is the whole cell's, and is positive where its positive end is on top. Bader's charges are left out where their basins were doubtful, and on a slab with covalent bonds between like atoms, where their signs can mislead. Hirshfeld's are on another scale, and are usually several times smaller. ", "in_order": [{"state": "the surface before the step", "is": "a minimum", "stiff_vibrations_per_cm": [2058, 2158], "bonded_neighbours_Å": {"Si43": "Si51 2.34, Si35 2.36, Si34 2.39, Ge54 2.40"}, "hirshfeld_charges_e": {"Si43": 0.0}, "gap_eV": {"r²SCAN+rVV10": 1.68, "HSE06-D3(BJ)": 2.07}, "band_edges_from_the_vacuum_eV": {"r²SCAN+rVV10": {"highest_filled": -5.06, "lowest_empty": -3.38}, "HSE06-D3(BJ)": {"highest_filled": -5.26, "lowest_empty": -3.19}}, "dipole_e_Å": 0.01}, {"state": "the arriving gas", "is": "an atom of H", "bonded_neighbours_Å": {"H81": "none"}, "hirshfeld_charges_e": {"H81": 0.0}, "moments_muB": {"molecule": 1.0, "H81": 1.0}}, {"state": "the path's start", "is": "no minimum, but the point from which DFT's free relaxation began, as the potential's search placed it", "energy_eV": -0.09, "lengths_Å": {"Si43–H81": 3.66}}, {"state": "the path's end", "is": "a minimum", "energy_eV": -1.0, "lengths_Å": {"Si43–H81": 1.51}, "stiff_vibrations_per_cm": [2035, 2046, 2145], "bonded_neighbours_Å": {"Si43": "H81 1.51, Si51 2.36, Si34 2.40, Ge54 2.41", "H81": "Si43 1.51"}, "hirshfeld_charges_e": {"Si43": 0.04, "H81": -0.08}, "moments_muB": {"cell": 1.0, "Si35": 0.54}, "gap_eV": {"r²SCAN+rVV10": 0.79, "HSE06-D3(BJ)": 1.1}, "dipole_e_Å": -0.06, "other_bonds_since_the_reactants": "Si35–Si43 parted"}]}, "structures": {"about": "Positions in Å of the reacting groups and the atoms that hold them, with the vacuum along +z. The minima and saddles are r²SCAN+rVV10's. The slab is periodic in its plane, so two bonded atoms may be printed a cell apart.", "the path's start": "Si34 5.54 8.31 12.66; Si35 2.77 11.05 12.37; Si43 4.09 9.77 13.85; Si51 4.99 11.52 15.12; Ge54 2.27 8.88 15.14; H81 4.96 8.87 17.29", "the path's end": "Si34 5.55 8.30 12.67; Si35 2.71 11.11 12.34; Si43 4.47 9.38 14.53; Si51 5.03 11.57 15.20; Ge54 2.22 8.86 15.19; H81 5.19 8.61 15.62"}, "notes_on_the_results": {"doubts": ["By the path's end, Si35–Si43 parted too. The search didn't ask for that, and the energies include it."]}, "run_times": ["search for the step's paths with the learned potential PET-MAD and D3(BJ), 2 runs (81 atoms): 244 to 1,659 s each on 16 vCPUs (AMD EPYC).", "starts for a second search with the learned potential PET-MAD and D3(BJ), 2 runs (81 atoms): 86 to 127 s each on 8 vCPUs (AMD EPYC, Intel Xeon).", "searches for saddles and their ends with a learned potential, and not DFT, 2 runs (81 atoms): 17 to 34 s each on one shared H100.", "search for the lowest product with the learned potential PET-MAD and D3(BJ) (81 atoms): 179 s on 16 vCPUs (AMD EPYC).", "single points of a molecule or a capped cluster in HSE06-D3(BJ), ωB97M-V, r²SCAN+rVV10, in a triple-zeta basis, in PySCF, 4 runs (25 to 29 atoms): 275 to 784 s each on 16 vCPUs (AMD EPYC, Intel Xeon).", "single points of a molecule or a capped cluster in HSE06-D3(BJ), ωB97M-V, r²SCAN+rVV10, in a triple-zeta basis, in PySCF (1 atoms): 7 s on 8 vCPUs (Intel Xeon).", "search for open lines to the bond with the learned potential PET-MAD and D3(BJ) (81 atoms): 143 s on 16 vCPUs (Intel Xeon).", "first guesses at the step's saddles with the learned potential PET-MAD and D3(BJ) (81 atoms): 112 s on 16 vCPUs (Intel Xeon).", "relaxations with a learned potential, and not DFT (81 atoms): 11 s on one shared H100.", "checks of the proposed structures with the learned potential PET-MAD and D3(BJ) (81 atoms): 14 s on 8 vCPUs (AMD EPYC).", "search for an intact product with the learned potential PET-MAD and D3(BJ) (81 atoms): 360 s on 16 vCPUs (AMD EPYC)."]}